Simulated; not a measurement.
{"formula": "La6Os2PtBr3", "space_group": "C2/m", "property": "orbital make-up of the electronic states", "method": {"name": "r²SCAN+rVV10, with Löwdin's projections of the states", "program": "our DFT code", "known_error": "In our tests on 61 crystals, our DFT code and VASP agreed within 0.05 eV on a centre and 1 point on a share nine times in ten, but another choice of orbitals often changes a share by 10 to 60% of itself, and typically moves a centre by 0.1 eV, or by 0.3 for an early metal's d and 0.7 for a metal's p."}, "notes": ["Our DFT code projects the states on free atoms' orbitals, made orthogonal by Löwdin's method, and our own script averages over energy, so counts and shares are approximate.", "A shell's centre is the mean energy of the middle 80% of its filled states, over all its element's atoms, and its marks are the means around their 10% and 90% points. Its count includes its share of the bonds, so a formally empty shell has one too.", "Energies are from the Fermi level, and states are counted down to −12 eV, or −17 for La 5d and Br 4p. A shell may have gaps between its marks, so its centre is a mean and needn't be a level. Weight in a distant band can pull a mark far out, and the centre too.", "Densities of states are of both spins, and are converged to about 5%, except beside narrow peaks and in dips. Those at the Fermi level are averaged over about 0.1 eV, so beside a steep edge they take in its tail.", "The rest of the states lies in shells that aren't named, such as most elements' outer s, or in no orbital, as between the atoms. Most metals' empty p shells aren't projected on, so their neighbours' counts and shares take in part of that weight.", "The d shell of La is wide enough to take in part of the neighbours' states, so its weight in the filled states and at the Fermi level can be too high.", "The f shell of La is empty in the free atom, so its count is mixed in from other states, and its weight in the filled states and at the Fermi level depends much on the projection.", "These states are calculated without spin–orbit coupling, which would split Br 4p, Os 5d and Pt 5d."], "values": {"filled_shells": {"La 5d": {"electrons_per_atom": 2.0, "centre_eV": -2.27, "lower_mark_eV": -5.2, "upper_mark_eV": -0.3}, "La 4f": {"electrons_per_atom": 0.2, "centre_eV": -2.0, "lower_mark_eV": -4.0, "upper_mark_eV": -0.7}, "Os 5d": {"electrons_per_atom": 7.1, "centre_eV": -1.87, "lower_mark_eV": -2.6, "upper_mark_eV": -1.4}, "Pt 5d": {"electrons_per_atom": 8.9, "centre_eV": -3.65, "lower_mark_eV": -3.9, "upper_mark_eV": -3.0}, "Br 4p": {"electrons_per_atom": 5.4, "centre_eV": -5.45, "lower_mark_eV": -5.9, "upper_mark_eV": -4.6}}, "states_at_the_fermi_level_per_eV_per_atom": 0.38, "mean_states_per_eV_per_atom_in_ranges_from_the_fermi_level": {"−1.5 to 0 eV": 0.46, "−0.3 to 0 eV": 0.51, "0 to 0.3 eV": 0.29, "0 to 1.5 eV": 0.73}, "shares_at_the_fermi_level_percent": {"La 5d": 65, "La 4f": 5, "Os 5d": 3, "Br 4p": 2, "Pt 5d": 1, "the rest": 23}, "states_at_the_fermi_level_per_eV_per_atom_of_its_element": {"La 5d": 0.5, "La 4f": 0.04, "Os 5d": 0.08, "Pt 5d": 0.036, "Br 4p": 0.036}}, "structure": {"cell": {"a": 7.234, "b": 12.536, "c": 8.165, "beta": 107.23}, "sites": [["La", "4i", 0.2795, 0, 0.8014], ["La", "8j", 0.239, 0.1728, 0.1985], ["Os", "4g", 0, 0.3334, 0], ["Pt", "2a", 0, 0, 0], ["Br", "2d", 0, 0.5, 0.5], ["Br", "4h", 0, 0.1672, 0.5]], "relaxed_in": "r²SCAN+rVV10", "starting_structure": "a calculated one from the Alexandria database"}, "ground_state": {"method": "r²SCAN+rVV10", "program": "our DFT code", "energy_above_hull_meV_per_atom": 0, "magnetic_order": "none"}, "notes_on_the_results": {"notes": ["Within 1.5 eV of the Fermi level the density of states, per eV and atom and averaged over about 0.1 eV, is highest (1.78) at the lower end of that range. Within 1.5 eV of the Fermi level it is lowest (0.051) at −1.15 eV."]}, "run_times": {"this_property": ["Our DFT code, r²SCAN+rVV10 single point with density of states (12 atoms, 180 k-points, 1,089-point k-mesh for the density of states): 2.3 min on 16 vCPUs (Intel Xeon)."]}}